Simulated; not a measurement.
{"material": "SrCu", "space_group": "P6_3/mmc (194)", "method": "Plane-wave PAW DFT in our DFT code, on a perfect, fully ordered crystal, which may really be disordered, or stable only at another pressure or temperature. The main method, r²SCAN, relaxed it at 0 K within its space group, and searched its primitive cell for a lower electronic or magnetic state. Its Fermi surface is in r²SCAN, PBEsol, LAK (the meta-GGA of Lebeda, Aschebrock and Kümmel), HSE06 and r²SCAN with spin–orbit coupling, all from that structure and any moments, with no further search. Spin–orbit coupling is left out unless it's named. The interpolated bands were cut into sheets at a row of energies, for a thermal mean at 295 K, and Chambers's formula was summed over the electrons' semiclassical orbits on them, without magnetic breakdown. Except in any section on phonons, the scattering isn't calculated. Every state is assumed to have either the same mean free path λ or the same relaxation time, whose size then cancels from the weak-field Hall coefficient. In r²SCAN, LAK, HSE06 and r²SCAN with spin–orbit coupling the sheets are the program's coarser ones, since the run with the usual ones failed. The Hall tensors for assumed scattering in r²SCAN, LAK, HSE06 and r²SCAN with spin–orbit coupling, at 295 K, and any bands' parts of them, come instead from further runs, in which our own code summed the weak-field limit of Chambers's formula over the sheets' triangles, with no orbits. Those sheets were cut at the usual accuracy, though in HSE06 and r²SCAN with spin–orbit coupling without the program's optional refinement.", "definitions": "The Hall tensor R is that of E = (R B) × J, and is negative for electrons. Its mean is a third of its trace. The Hall density is 1/|eR|, from that mean, and counts the carriers only for a single round pocket. ρλ is the resistivity times an equal path, and its mean is that of the mean conductivity. The Hall mobility is the size of the mean R over the mean resistivity, so in an anisotropic metal it mixes directions. It's left out where the anisotropy is extreme, or puts it above the mobility for every choice of axes. The ballistic conductance is per area of the named plane. x lies along a, y in the plane of a and b, and z at right angles to both.", "tests": "Our tests, as shares of a Hall tensor's largest component (or of 0.5e-10 m³/C, if that is more), for assumed scattering: in the main method, finer meshes and sheets moved about 4,000 metals' tensors at 0 K by a median 0.3%, about one in 100 by over 10%, and the worst by 56%. Our own sum over the triangles stands in for the orbits where the usual sheets failed, where ρλ differs over tenfold between directions, or where the tensors at 0 and 295 K lie very far apart. In PBEsol, VASP with BoltzTraP2 repeated 131 cells of up to 8 atoms within a median 2.5% for equal paths and 5% for equal times, though a tenth were over about 20% off, and the worst 73%. The finer settings moved the mean transverse magnetoresistance at 100 T nm by a median 0.3% of itself and up to 20%, where it's over 0.001%. HSE06's k-mesh is twice as coarse as the others', and neither it nor the phonons' meshes were tested.", "lab_check": "Our Hall coefficients missed their lab check, which was fixed beforehand for equal paths. In 15 nonmagnetic compounds at room temperature, two of them silicides and none an aluminide, the main method's differed from the measured ones by a median 59%, with one sign wrong, and 5 of 14 elements' signs were wrong too. For equal times the compounds' differed by 57%, with no sign wrong. With the phonons' own scattering they differed by 39%, with no sign wrong, in the 14 that gave a value. Most of the measurements are of films or were read off figures, and three doubtful ones were left out. Other studies of three of our worst misses, which we looked for only afterwards, differ from those used by up to tenfold and lie nearer to ours, so these figures may overstate our errors up to twofold.", "doubts": ["Dispersion may matter to its structure, and was left out, so any weakly bound layers or chains may lie too far apart.", "Some of these results are doubtful; see the notes after them."], "with_the_phonons'_scattering": "Its phonons weren't calculated, so its stability is unchecked too.", "Hall_coefficient_at_295_K_for_assumed_scattering_1e-10_m3_C": {"r²SCAN": {"equal_mean_free_paths": {"field along a": -4.5, "field along c": 3.71, "mean": -1.77}, "equal_relaxation_times": {"field along a": -3.51, "field along c": 3.94, "mean": -1.03}}, "PBEsol": {"equal_mean_free_paths": {"field along a": -4.2, "field along c": -0.116, "mean": -2.84}, "equal_relaxation_times": {"field along a": -3.28, "field along c": 1.91, "mean": -1.55}}, "LAK": {"equal_mean_free_paths": {"field along a": -4.51, "field along c": 4.66, "mean": -1.46}, "equal_relaxation_times": {"field along a": -3.55, "field along c": 3.75, "mean": -1.12}}, "HSE06": {"equal_mean_free_paths": {"field along a": -3.81, "field along c": 2.26, "mean": -1.79}, "equal_relaxation_times": {"field along a": -3.13, "field along c": 3.02, "mean": -1.08}}, "r²SCAN with spin–orbit coupling": {"equal_mean_free_paths": {"field along a": -4.5, "field along c": 3.66, "mean": -1.78}, "equal_relaxation_times": {"field along a": -3.5, "field along c": 3.72, "mean": -1.09}}}, "its_mean_for_equal_paths": {"sign": "All 5 methods with a value have it negative, though they share that assumption.", "range_across_methods_1e-10_m3_C": 1.38, "as_percent_of_their_mean_size": 72.0}, "from_that_mean": {"r²SCAN": {"sign": "as of electrons", "Hall_density_1e22_per_cm3": 3.53, "Hall_density_per_atom": 1.1, "Hall_mobility_for_each_nm_of_path_cm2_V_s": 0.893}, "PBEsol": {"sign": "as of electrons", "Hall_density_1e22_per_cm3": 2.2, "Hall_density_per_atom": 0.686, "Hall_mobility_for_each_nm_of_path_cm2_V_s": 1.39}, "LAK": {"sign": "as of electrons", "Hall_density_1e22_per_cm3": 4.29, "Hall_density_per_atom": 1.34, "Hall_mobility_for_each_nm_of_path_cm2_V_s": 0.734}, "HSE06": {"sign": "as of electrons", "Hall_density_1e22_per_cm3": 3.49, "Hall_density_per_atom": 1.09, "Hall_mobility_for_each_nm_of_path_cm2_V_s": 0.904}, "r²SCAN with spin–orbit coupling": {"sign": "as of electrons", "Hall_density_1e22_per_cm3": 3.5, "Hall_density_per_atom": 1.09, "Hall_mobility_for_each_nm_of_path_cm2_V_s": 0.899}}, "by_band_in_r²SCAN_for_equal_paths": {"about": "The bands near the Fermi level, upwards in energy, but for those with next to no part. Two that a screw axis sticks together on a face of the zone count as one.", "bands": [{"percent_of_the_conductivity": 43.9, "part_of_the_mean_Hall_coefficient_1e-10_m3_C": 7.22}, {"percent_of_the_conductivity": 56.1, "part_of_the_mean_Hall_coefficient_1e-10_m3_C": -8.99}]}, "magnetoresistance": {"about": "The rise of the resistivity in a field, in % and to no finer than 0.001, for equal paths. It depends only on the field times the path. A mean is over fields and currents along x, y and z. These values have no lab check.", "transverse_mean": {"r²SCAN": {"100 T nm": 3.2, "1000 T nm": 72.0}, "PBEsol": {"100 T nm": 3.0, "1000 T nm": 74.0}, "LAK": {"100 T nm": 3.3, "1000 T nm": 71.0}, "HSE06": {"100 T nm": 3.3, "1000 T nm": 74.0}, "r²SCAN with spin–orbit coupling": {"100 T nm": 3.4, "1000 T nm": 70.0}}, "longitudinal_mean": {"r²SCAN": {"100 T nm": 1.1, "1000 T nm": 22.0}, "PBEsol": {"100 T nm": 1.1, "1000 T nm": 22.0}, "LAK": {"100 T nm": 1.2, "1000 T nm": 23.0}, "HSE06": {"100 T nm": 1.2, "1000 T nm": 23.0}, "r²SCAN with spin–orbit coupling": {"100 T nm": 1.1, "1000 T nm": 21.0}}, "in_r²SCAN_at_100_T_nm": {"field along x": {"current along x": 1.4, "current along y": 3.2, "current along z": 1.7}, "field along y": {"current along x": 3.3, "current along y": 1.4, "current along z": 1.7}, "field along z": {"current along x": 4.8, "current along y": 4.8, "current along z": 0.54}}}, "Fermi_surface": {"r²SCAN": {"rho_lambda_1e-16_ohm_m2": {"along a": 19.9, "along c": 19.6, "mean": 19.8}, "mean_speed_1e5_m_s": 6.32, "ballistic_conductance_1e15_S_m2": {"(0001)": 0.337, "(10-10)": 0.366, "(11-20)": 0.363, "(10-11)": 0.373}}, "PBEsol": {"rho_lambda_1e-16_ohm_m2": {"along a": 21.6, "along c": 18.6, "mean": 20.5}, "mean_speed_1e5_m_s": 5.92, "ballistic_conductance_1e15_S_m2": {"(0001)": 0.349, "(10-10)": 0.341, "(11-20)": 0.341, "(10-11)": 0.35}}, "LAK": {"rho_lambda_1e-16_ohm_m2": {"along a": 19.8, "along c": 20.0, "mean": 19.8}, "mean_speed_1e5_m_s": 6.34, "ballistic_conductance_1e15_S_m2": {"(0001)": 0.331, "(10-10)": 0.366, "(11-20)": 0.364, "(10-11)": 0.373}}, "HSE06": {"rho_lambda_1e-16_ohm_m2": {"along a": 20.1, "along c": 19.2, "mean": 19.8}, "mean_speed_1e5_m_s": 7.33, "ballistic_conductance_1e15_S_m2": {"(0001)": 0.342, "(10-10)": 0.363, "(11-20)": 0.36, "(10-11)": 0.37}}, "r²SCAN with spin–orbit coupling": {"rho_lambda_1e-16_ohm_m2": {"along a": 19.9, "along c": 19.7, "mean": 19.8}, "mean_speed_1e5_m_s": 6.31, "ballistic_conductance_1e15_S_m2": {"(0001)": 0.336, "(10-10)": 0.365, "(11-20)": 0.363, "(10-11)": 0.372}}}, "at_0_K": {"Hall_coefficient_1e-10_m3_C": {"r²SCAN": {"equal_mean_free_paths": {"field along a": -4.41, "field along c": 2.32, "mean": -2.17}, "equal_relaxation_times": {"field along a": -3.54, "field along c": 3.52, "mean": -1.19}}}, "largest_change_of_a_component_with_finer_meshes_and_sheets_in_r²SCAN": {"equal_mean_free_paths": {"1e-10_m3_C": 0.025, "percent_of_the_largest_component": 0.6}, "equal_relaxation_times": {"1e-10_m3_C": 0.004, "percent_of_the_largest_component": 0.1}}}, "copper_calculated_likewise": {"Hall_coefficient_at_295_K_1e-10_m3_C": {"with_the_phonons'_scattering": {"r²SCAN": -0.399, "PBEsol": -0.389, "RPBE": -0.477}, "equal_mean_free_paths": {"r²SCAN": -0.357, "PBEsol": -0.358, "LAK": -0.35, "HSE06": -0.375}, "equal_relaxation_times": {"r²SCAN": -0.452, "PBEsol": -0.453, "LAK": -0.444, "HSE06": -0.472}}, "transverse_magnetoresistance_at_100_T_nm_percent": {"r²SCAN": 0.027, "PBEsol": 0.027, "LAK": 0.027, "HSE06": 0.028}}, "structure_in_r²SCAN": {"conventional_cell": {"lengths_A": [4.2954, 4.2954, 15.6249], "angles_deg": [90.0, 90.0, 120.0]}, "primitive_vectors_A": [[4.2954, 0.0, 0.0], [-2.1477, 3.7199, 0.0], [0.0, 0.0, 15.6249]], "fractional_sites": [["Sr", 0.3333, 0.6667, 0.6222], ["Sr", 0.6667, 0.3333, 0.1222], ["Sr", 0.6667, 0.3333, 0.3778], ["Sr", 0.3333, 0.6667, 0.8778], ["Cu", 0.0, 0.0, 0.25], ["Cu", 0.0, 0.0, 0.75], ["Cu", 0.3333, 0.6667, 0.25], ["Cu", 0.6667, 0.3333, 0.75]]}, "notes_on_the_results": {"doubts": ["In HSE06 the program warned of a possible lower state, with a gap or unpaired spins, though true metals can get that warning too. None was searched for.", "In r²SCAN its bands' parts of the mean Hall coefficient for equal paths nearly cancel, so unequal scattering could change even its sign."]}, "run_times": ["r²SCAN relaxation of the crystal, with a search for lower electronic states, in our DFT code (8 atoms): 862 s on 32 vCPUs (Intel Xeon).", "r²SCAN Fermi sheets at 295 K, with their orbits in a magnetic field, in our DFT code, in which at least one calculation stopped for want of memory: 48 s on 16 vCPUs (Intel Xeon).", "r²SCAN Fermi sheets at 295 K, with their orbits in a magnetic field, in our DFT code (8 atoms): 56 s on 16 vCPUs (Intel Xeon).", "r²SCAN Fermi sheets at 0 K, with their orbits in a magnetic field, in our DFT code, 2 runs (8 atoms): 20 to 33 s each on 16 vCPUs (AMD EPYC).", "PBEsol Fermi sheets at 295 K, with their orbits in a magnetic field, in our DFT code (8 atoms): 145 s on 16 vCPUs (Intel Xeon).", "LAK Fermi sheets at 295 K, with their orbits in a magnetic field, in our DFT code, in which at least one calculation stopped for want of memory: 48 s on 16 vCPUs (Intel Xeon).", "LAK Fermi sheets at 295 K, with their orbits in a magnetic field, in our DFT code (8 atoms): 36 s on 16 vCPUs (AMD EPYC).", "HSE06 Fermi sheets at 295 K, with their orbits in a magnetic field, in our DFT code, in which at least one calculation stopped for want of memory: 88 s on 16 vCPUs (AMD EPYC).", "HSE06 Fermi sheets at 295 K, with their orbits in a magnetic field, in our DFT code (8 atoms): 54 s on 16 vCPUs (Intel Xeon).", "r²SCAN with spin–orbit coupling Fermi sheets at 295 K, with their orbits in a magnetic field, in our DFT code, in which at least one calculation stopped for want of memory: 160 s on 16 vCPUs (Intel Xeon).", "r²SCAN with spin–orbit coupling Fermi sheets at 295 K, with their orbits in a magnetic field, in our DFT code (8 atoms): 260 s on 16 vCPUs (Intel Xeon).", "r²SCAN Fermi sheets at 295 K, for the sum over their triangles, in our DFT code (8 atoms): 267 s on 16 vCPUs (Intel Xeon Platinum 8259CL).", "LAK Fermi sheets at 295 K, for the sum over their triangles, in our DFT code, 2 runs (8 atoms): 20 to 143 s each on 16 vCPUs (AMD EPYC).", "HSE06 Fermi sheets at 295 K, for the sum over their triangles, in our DFT code (8 atoms): 56 s on 16 vCPUs (AMD EPYC).", "r²SCAN with spin–orbit coupling Fermi sheets at 295 K, for the sum over their triangles, in our DFT code, in which at least one calculation stopped for want of memory: 150 s on 16 vCPUs (Intel Xeon).", "r²SCAN with spin–orbit coupling Fermi sheets at 295 K, for the sum over their triangles, in our DFT code (8 atoms): 243 s on 32 vCPUs (AMD EPYC)."]}